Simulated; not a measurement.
{"formula": "CsBr", "space_group": "Pm-3m", "property": "the elastic constants, and the bulk, shear and Young's moduli", "method": {"name": "small strains, starting from the crystal as relaxed in MS2", "program": "VASP 6.6.1", "run_in": "MS2", "as_run": ["VASP strained the relaxed crystal, in MS2."], "in_general": "The cell is strained slightly along each independent direction, its atoms are relaxed, and the elastic constants are read from the stresses, in the ground state's own method and magnetic order. The moduli are Hill's means for a dense polycrystal at 0 K. They say how a perfect crystal gives at first, and nothing of when it yields or breaks. Our DFT code, VASP or ABINIT gives the forces and stresses, and our own scripts fit the constants to them. Outside our DFT code they also relax the atoms, and they correct VASP's stress for its cutoff."}, "notes": ["VASP strained the relaxed crystal, in MS2."], "values": {"bulk_modulus_in_GPa": 15, "shear_modulus_in_GPa": 9, "Young's_modulus_in_GPa": 22}, "structure": {"cell": {"a": 4.321}, "sites": [["Cs", "1a", 0, 0, 0], ["Br", "1b", 0.5, 0.5, 0.5]], "relaxed_in": "MS2", "starting_structure": "a measured one from the Crystallography Open Database"}, "notes_on_the_results": {"notes": ["Elastic constants in GPa (atoms relaxed under strains of about 1%): C₁₁ = 30.0, C₁₂ = 7.1, C₄₄ = 7.4.", "A polycrystal, by Hill's mean: bulk modulus 14.7 GPa, shear modulus 8.8 GPa, Young's modulus 22.0 GPa, Poisson's ratio 0.25."]}, "run_times": {"this_calculation": ["The learned potential PET-OMat, finite-difference Hessian to precondition DFT's relaxation, 2 runs (2 atoms): 1 s each on 4 vCPUs (AMD EPYC).", "VASP, MS2 relaxation in a fixed cell for the elastic constants, 2 runs (2 atoms, 256 k-points, 1 step): 42 to 45 s each on 4 vCPUs (AMD EPYC).", "Together these used 5.9 vCPU-minutes."]}}